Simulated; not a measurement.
{"formula": "Y2MgMnO6", "space_group": "C2/m", "property": "band gap", "method": {"name": "HSE06, without phonons or spin–orbit coupling", "program": "dft", "known_error": "In our tests on 44 magnetic insulators of 3d metals, HSE06 missed the measured gap, mostly an edge of absorption, by 0.7 eV on average, and was usually too wide."}, "notes": ["Whether the gap is direct is judged in the zone of the magnetic cell, which is twice as large as the crystal's primitive cell and folds its bands.", "Excitations within a partly filled d shell can absorb light far below this gap.", "The remaining notes are on the crystal's structure and ground state.", "r²SCAN+U can choose the wrong magnetic order, or give one to a crystal that really has none."], "values": {"band_gap_eV": 4.22, "gap_type": "indirect", "least_direct_gap_eV": 4.33, "sizes_of_the_largest_moments_within_atomic_spheres_μB": {"Mn": 2.59}}, "structure": {"cell": {"a": 9.269, "b": 5.312, "c": 5.358, "beta": 124.35}, "sites": [["Y", "4i", 0.2486, 0, 0.7279], ["Mg", "2a", 0, 0, 0], ["Mn", "2d", 0, 0.5, 0.5], ["O", "4i", 0.2624, 0, 0.1562], ["O", "8j", 0.0608, 0.2553, 0.3206]], "relaxed_in": "r²SCAN+U (U = 1.7 eV on Mn)", "starting_structure": "a calculated one from the Alexandria database"}, "ground_state": {"method": "r²SCAN+U", "program": "dft", "energy_above_hull_meV_per_atom": 49, "band_gap_eV": 3.12, "magnetic_order": "antiferromagnetic"}, "notes_on_the_results": {"notes": ["The remaining notes are on the crystal's structure and ground state.", "The crystal lies 49 meV per atom above another structure of this formula, one from Alexandria in space group P2_1/c."]}, "run_times": {"this_property": ["HSE06 single point with band energies (20 atoms, 24 k-points, bands at 6 k-points, spin-polarised): 29 s on 16 vCPUs (AMD EPYC)."]}}